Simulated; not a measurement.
{"formula": "Pd2Sb", "space_group": "Cmc2_1", "property": "Mössbauer parameters", "of": {"nucleus": "121Sb"}, "method": {"name": "r²SCAN", "program": "our DFT code", "known_error": "In our tests its isomer shifts missed 16 measured ones by 0.5 mm/s on average, and its quadrupole couplings missed 83 measured ones of various elements, three of them Sb's, by 10% in the median."}, "notes": ["The parameters are for atoms at rest. Velocities are for the γ ray of 37.13 keV. The coupling is eQVzz, for the ground level's tabulated quadrupole moment Q of −543 mb (Stone, IAEA, INDC(NDS)-0833, 2021). A site's number counts its element's sites in the structure's order.", "The isomer shift is against InSb, from the density at the nucleus by a straight line that is fitted to the measured shifts of 16 sites. In our tests that line put InSb itself at +0.47 mm/s, and not at zero. How well it ranks similar crystals hasn't been tested.", "Spin–orbit coupling is left out, which can move the gradients at and beside Sb. In our tests it moved some heavy elements' by next to nothing, and Bi's in Bi₂Se₃ by over half."], "values": {"sites": {"Sb1": {"isomer_shift_mm_per_s": 0.76, "quadrupole_coupling_mm_per_s": -4.21, "Vzz_1e21_V_per_m2": 9.6, "asymmetry": 0.61, "Vzz_axis": "along a"}, "Sb2": {"isomer_shift_mm_per_s": 1.28, "quadrupole_coupling_mm_per_s": -6.62, "Vzz_1e21_V_per_m2": 15.1, "asymmetry": 0.22, "Vzz_axis": "along a"}}, "mean_isomer_shift_mm_per_s": 1.02}, "structure": {"cell": {"a": 3.459, "b": 17.542, "c": 6.958}, "sites": [["Pd", "4a", 0, 0.0384, 0], ["Pd", "4a", 0, 0.1752, 0.3969], ["Pd", "4a", 0, 0.3298, 0.5506], ["Pd", "4a", 0, 0.4135, 0.1772], ["Sb", "4a", 0, 0.2048, 0.7768], ["Sb", "4a", 0, 0.4426, 0.806]], "relaxed_in": "r²SCAN", "starting_structure": "a calculated one from the Materials Project"}, "ground_state": {"method": "r²SCAN", "program": "our DFT code", "energy_above_hull_meV_per_atom": 0, "magnetic_order": "none"}, "notes_on_the_results": {"notes": ["By Löwdin's projections, Sb1's valence shell holds 1.61 s and 3.32 p electrons, of which the p orbital along the axis of Vzz holds 1.02 electrons, and the two across it 1.15 each on average; Sb2's valence shell holds 1.57 s and 3.36 p electrons, of which the p orbital along the axis of Vzz holds 1.02 electrons, and the two across it 1.17 each on average. These counts move charge from anions to cations, so they compare only between sites with like neighbours, and to about 0.03 electron. In our tests an imbalance of under 0.2 electron followed the gradient poorly. In a few test crystals an s electron was worth about −19 mm/s of shift, and a p electron +1.", "The remaining notes are on the crystal's structure and ground state.", "An estimate puts this formula's other structure higher. It rests on a stored DFT result in ABINIT's r²SCAN, shifted by a fit to the scale of our DFT code's r²SCAN. Only the shift depends on a structure that a learned potential relaxed."]}, "run_times": {"this_property": ["Our DFT code, r²SCAN single point with electric field gradients (12 atoms, 900 k-points): 24 s on 16 vCPUs (AMD EPYC).", "Our DFT code, r²SCAN single point with electric field gradients (12 atoms, 400 k-points): 43 s on 4 vCPUs (AMD EPYC).", "Our DFT code, r²SCAN single point (12 atoms, 400 k-points): 70 s on 4 vCPUs (AMD EPYC).", "Together these used 14 vCPU-minutes."]}}